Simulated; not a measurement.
{"formula": "YAu", "space_group": "Pm-3m", "property": "an error bar on a formation energy", "method": {"name": "BEEF-vdW's ensemble, starting from the crystal as relaxed in r²SCAN", "program": "VASP 6.6.1", "settings": {"compare": "elements"}, "run_in": "BEEF-vdW", "as_run": ["Energies in BEEF-vdW, by VASP. Each spread is one standard deviation over its ensemble of functionals, with the structures and densities held.", "The crystal was relaxed again in BEEF-vdW, and its volume grew by 3.6%."], "by_quantity": ["formation energy: BEEF-vdW, with its ensemble's spread"], "in_general": "The crystal, its elements and competing phases are relaxed in BEEF-vdW, a trained functional with an ensemble of variants (Wellendorff et al., 2012). Of our 124 nonmagnetic compounds, 65% had a measured enthalpy within one spread. BEEF-vdW's formation enthalpies were 0.18 eV per atom too shallow for insulators, 0.12 for carbides, nitrides and borides, and about right for intermetallics. The spread misses errors that all variants share, as in NiO. VASP gives the energies, their parts, forces and stresses, and ASE makes the ensemble's members from the parts. Our own scripts step the structures to their minima, take differences between phases, and work out the members' spread and shares."}, "notes": ["Energies in BEEF-vdW, by VASP. Each spread is one standard deviation over its ensemble of functionals, with the structures and densities held.", "It wasn't set against any competing phase."], "structure": {"cell": {"a": 3.585}, "sites": [["Y", "1a", 0, 0, 0], ["Au", "1b", 0.5, 0.5, 0.5]], "relaxed_in": "r²SCAN", "starting_structure": "a measured one from the Crystallography Open Database"}, "values": {"formation_energy_in_BEEF-vdW_in_eV_per_atom": -0.844, "spread_of_the_formation_energy_over_BEEF-vdW's_ensemble_in_eV_per_atom": 0.157}, "notes_on_the_results": {"notes": ["The crystal was relaxed again in BEEF-vdW, and its volume grew by 3.6%.", "Formation energy: −0.844 eV per atom, with a spread of 0.157, from hcp Y (space group P6_3/mmc) and fcc Au (space group Fm-3m)."], "on_the_method": {"uncertainty_of_the_calculation": {"formation energy": "0.16 eV per atom"}}}, "run_times": {"this_calculation": ["VASP, BEEF-vdW single point (2 atoms, 5×5×5 k-mesh, light settings): 10 s on 16 vCPUs (AMD EPYC).", "The learned potential PET-OMat, finite-difference Hessian to precondition DFT's relaxation, 2 runs (2 atoms): 8 to 9 s each on 4 vCPUs (Intel Xeon).", "VASP, BEEF-vdW relaxation, 2 runs (2 atoms, 3 steps): 38 s (11×11×11 k-mesh) and 54 s (2,916 k-points) on 16 vCPUs (Intel Xeon).", "VASP, BEEF-vdW single point with its error ensemble, 3 runs: from 13 s (1 atom, 18×18×18 k-mesh) to 35 s (2 atoms, 2,250 k-points) on 16 vCPUs, summing to 78 s.", "Together these used 49 vCPU-minutes."]}}